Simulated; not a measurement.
{"formula": "Ba2CaCuV2F14", "space_group": "C2/c", "property": "surface energy and band edges", "of": {"face": "(0 0 1)", "terminations": ["F, with Cu at 0.22 Å beneath it as cut", "F, with F at 0.72 Å and F at 1.06 Å beneath it as cut"]}, "method": {"name": "r²SCAN+U (U = 1 eV on V) on a slab", "program": "dft"}, "notes": ["The cut breaks 8.1 Ba–F (2.77 to 2.88 Å), 5.4 Cu–F (1.89 to 2.41 Å) and 2.7 V–F (1.99 Å) bonds per nm², for the two new faces together.", "The slab's two sides differ, so its energy and stress are their means, and any pair of numbers is in the order of the terminations.", "In the slab's middle, the orbitals that have a U started from the crystal's own filling. Near its faces they went on from a thinner slab's, which had started from that too. The free atoms were slightly shaken. The outer ions' other fillings weren't searched, and one may lie lower.", "The slab is bare and stoichiometric. A learned potential (PET-OMat) chose its cut and starting positions, from which r²SCAN+U relaxed it, with its middle held.", "The remaining notes are on the crystal's structure and ground state.", "r²SCAN+U can choose the wrong magnetic order, or give one to a crystal that really has none."], "caution": "Some of these results are doubtful; see the notes after them.", "values": {"mean_surface_energy_J_per_m2": null, "ionisation_energy_eV": null, "electron_affinity_eV": null}, "structure": {"cell": {"a": 13.809, "b": 5.368, "c": 14.812, "beta": 91.93}, "sites": [["Ba", "8f", 0.1893, 0.4332, 0.1225], ["Ca", "4e", 0, 0.9202, 0.25], ["Cu", "4a", 0, 0, 0], ["V", "8f", 0.1208, 0.4769, 0.3761], ["F", "8f", 0.0085, 0.4263, 0.6553], ["F", "8f", 0.0522, 0.0668, 0.1167], ["F", "8f", 0.0839, 0.2876, 0.4852], ["F", "8f", 0.1218, 0.205, 0.292], ["F", "8f", 0.1379, 0.2377, 0.9547], ["F", "8f", 0.1597, 0.2976, 0.7761], ["F", "8f", 0.2473, 0.0905, 0.5941]], "relaxed_in": "r²SCAN+U (U = 1 eV on V)", "starting_structure": "a calculated one from the Materials Project", "slab": {"atoms": 80, "thickness_A": 29.6, "surface_cell": {"a": 5.37, "b": 7.41, "gamma": 111.2}}}, "ground_state": {"method": "r²SCAN+U", "program": "dft", "energy_above_hull_meV_per_atom": 0, "magnetic_order": "ferrimagnetic", "kind_of_order_is_decided_in_this_method": false}, "notes_on_the_results": {"notes": ["The slab, or the cell that it's set against, may not have kept the crystal's state of spins and orbitals. So its figures are unreliable, and none is given as a value.", "The remaining notes are on the crystal's structure and ground state.", "The magnetic order is undecided, since the lowest states are too close to rank with confidence.", "The crystal has moments on Cu, which has no U, and in our tests on such compounds the gap in r²SCAN+U was typically a third of HSE06's."], "on_the_method": {"known_error": "None applies, since it gives no value."}}, "run_times": {"this_property": ["The learned potential PET-OMat, first guess at the structure, which DFT may not use (40 atoms): 8 s on 4 vCPUs (AMD EPYC).", "The learned potential PET-OMat, screening and relaxations of candidate slabs, 5 runs: from 10 s (at most 96 atoms) to 15 min (at most 200 atoms, 13 faces) on 16 vCPUs (AMD EPYC), summing to 28 min.", "r²SCAN+U relaxation in a fixed cell, 13 runs (spin-polarised): from 2.2 min (40 atoms, 28 k-points, 6 steps) to 42 min (120 atoms, 14 k-points, cell with vacuum, 6 steps) on 16 vCPUs (Intel Xeon), summing to 3.4 h.", "r²SCAN+U relaxation in a fixed cell (120 atoms, 12 k-points, spin-polarised, cell with vacuum, 6 steps): 20 min on 32 vCPUs (Intel Xeon).", "r²SCAN+U single point, 16 runs (spin-polarised): from 35 s (40 atoms, 28 k-points) to 30 min (160 atoms, 8 k-points, cell with vacuum) on 16 vCPUs (Intel Xeon), summing to 2.3 h.", "r²SCAN+U single point, 2 runs (spin-polarised, cell with vacuum): 13 min (120 atoms, 33 k-points) and 56 min (160 atoms, 44 k-points) on 32 vCPUs (Intel Xeon).", "r²SCAN+U single point with band energies, 2 runs (spin-polarised): 22 s (40 atoms, 15 k-points, bands at 1 k-point) and 14 min (80 atoms, 24 k-points, bands at 29 k-points, cell with vacuum) on 16 vCPUs (Intel Xeon).", "HSE06 single point with band energies (40 atoms, 15 k-points, bands at 2 k-points, spin-polarised): 2.7 min on 32 vCPUs (Intel Xeon).", "Together these used 150 vCPU-hours.", "These runs were for 6 cuts of its faces together."]}}